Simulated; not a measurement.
{"formula": "Li2Ag2ZnF6", "space_group": "C2/m", "property": "electric field gradients and quadrupole couplings", "method": {"name": "r²SCAN", "program": "dft", "known_error": "In our tests on 74 crystals, 83 quadrupole couplings of various elements lay typically 10% from the measured ones, and within 25% four times in five, though small ones can be far off."}, "notes": ["The gradients are for atoms at rest. Vzz is the tensor's principal value of largest size. A coupling is the size of eQVzz/h, for the isotope's tabulated quadrupole moment Q (Stone, IAEA, INDC(NDS)-0833, 2021). A site's number counts its element's sites in the structure's order.", "The remaining notes are on the crystal's structure and ground state.", "r²SCAN puts Cu's and Ag's filled d levels too high, so such a compound's gap is typically 1 to 2 eV too narrow, and can close."], "caution": "Some of these results are doubtful; see the notes after them.", "values": {"sites": {"Li": {"Vzz_1e21_V_per_m2": 0.022, "asymmetry": 0.48, "isotope": "7Li", "quadrupole_coupling_size_MHz": 0.021, "highest_NQR_line_MHz": 0.011}, "Ag": {"Vzz_1e21_V_per_m2": -6.16, "asymmetry": 0.29}, "Zn": {"Vzz_1e21_V_per_m2": 1.72, "asymmetry": 0.22, "Vzz_axis": "at 71° to its shortest bond (to F)", "isotope": "67Zn", "quadrupole_coupling_size_MHz": 5.07, "highest_NQR_line_MHz": 1.51}, "F1": {"Vzz_1e21_V_per_m2": -2.29, "asymmetry": 0.83}, "F2": {"Vzz_1e21_V_per_m2": 5.66, "asymmetry": 0.64}}}, "structure": {"cell": {"a": 5.154, "b": 8.856, "c": 6.063, "beta": 107.94}, "sites": [["Li", "4g", 0, 0.3354, 0], ["Ag", "4h", 0, 0.1709, 0.5], ["Zn", "2a", 0, 0, 0], ["F", "4i", 0.2624, 0, 0.8131], ["F", "8j", 0.2285, 0.1698, 0.1877]], "relaxed_in": "r²SCAN", "starting_structure": "a calculated one from the Alexandria database"}, "ground_state": {"method": "r²SCAN", "program": "dft", "energy_above_hull_meV_per_atom": 30, "magnetic_order": "none"}, "notes_on_the_results": {"notes": ["Where the asymmetry is near 1, Vzz's sign and axis say little."]}, "run_times": {"this_property": ["r²SCAN single point with electric field gradients (11 atoms, 294 k-points): 24 s on 4 vCPUs (Intel Xeon)."]}}